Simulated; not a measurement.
{"formula": "Ti5FeNi4", "space_group": "P4/mmm", "property": "orbital make-up of the electronic states", "method": {"name": "r²SCAN, with Löwdin's projections of the states", "program": "our DFT code", "known_error": "In our tests on 61 crystals, our DFT code and VASP agreed within 0.05 eV on a centre and 1 point on a share nine times in ten, but another choice of orbitals often changes a share by 10 to 60% of itself, and typically moves a centre by 0.1 eV, or by 0.3 for an early metal's d and 0.7 for a metal's p."}, "notes": ["Our DFT code projects the states on free atoms' orbitals, made orthogonal by Löwdin's method, and our own script averages over energy, so counts and shares are approximate.", "A shell's centre is the mean energy of the middle 80% of its filled states, over all its element's atoms, and its marks are the means around their 10% and 90% points. Its count includes its share of the bonds, so a formally empty shell has one too.", "Energies are from the Fermi level, and states are counted down to −12 eV, or −17 for Ti 3d. A shell may have gaps between its marks, so its centre is a mean and needn't be a level. Weight in a distant band can pull a mark far out, and the centre too.", "Densities of states are of both spins, and are converged to about 5%, except beside narrow peaks and in dips. Those at the Fermi level are averaged over about 0.1 eV, so beside a steep edge they take in its tail.", "The rest of the states lies in shells that aren't named, such as most elements' outer s, or in no orbital, as between the atoms. Most metals' empty p shells aren't projected on, so their neighbours' counts and shares take in part of that weight.", "The remaining notes are on the crystal's structure and ground state.", "r²SCAN puts the magnetic metals Cr, Fe and Co too low in energy beside many of their compounds, so one that has been made can seem unstable, most of all where that element is among its competing phases.", "r²SCAN can give a metal moments that are too large, or that the real one lacks, and can choose the wrong order."], "caution": "The crystal's structure or ground state is in some doubt; see the notes after the results.", "values": {"filled_shells": {"Ti 3d": {"electrons_per_atom": 2.9, "centre_eV": -2.24, "lower_mark_eV": -4.1, "upper_mark_eV": -0.3}, "Fe 3d": {"electrons_per_atom": 6.9, "centre_eV": -2.07, "lower_mark_eV": -3.6, "upper_mark_eV": -0.9}, "Ni 3d": {"electrons_per_atom": 8.8, "centre_eV": -2.46, "lower_mark_eV": -3.5, "upper_mark_eV": -1.1}}, "states_at_the_fermi_level_per_eV_per_atom": 0.8, "mean_states_per_eV_per_atom_in_ranges_from_the_fermi_level": {"−1.5 to 0 eV": 0.83, "−0.3 to 0 eV": 0.9, "0 to 0.3 eV": 0.78, "0 to 1.5 eV": 1.18}, "shares_at_the_fermi_level_percent": {"Ti 3d": 51, "Ni 3d": 25, "Fe 3d": 6, "the rest": 17}, "states_at_the_fermi_level_per_eV_per_atom_of_its_element": {"Ti 3d": 0.82, "Fe 3d": 0.5, "Ni 3d": 0.51}}, "structure": {"cell": {"a": 2.926, "c": 15.609}, "sites": [["Ti", "1a", 0, 0, 0], ["Ti", "2g", 0, 0, 0.2023], ["Ti", "2g", 0, 0, 0.4048], ["Fe", "1d", 0.5, 0.5, 0.5], ["Ni", "2h", 0.5, 0.5, 0.0904], ["Ni", "2h", 0.5, 0.5, 0.3123]], "relaxed_in": "r²SCAN", "starting_structure": "a calculated one from the Alexandria database"}, "ground_state": {"method": "r²SCAN", "program": "our DFT code", "energy_above_hull_meV_per_atom": 49, "magnetic_order": "antiferromagnetic", "kind_of_order_is_decided_in_this_method": false}, "notes_on_the_results": {"notes": ["Within 1.5 eV of the Fermi level the density of states, per eV and atom and averaged over about 0.1 eV, is highest (1.38) at +1.45 eV. Within 1.5 eV of the Fermi level it is lowest (0.59) at −1.10 eV.", "The remaining notes are on the crystal's structure and ground state.", "The magnetic order is undecided, since the lowest states are too close to rank with confidence."]}, "run_times": {"this_property": ["Our DFT code, r²SCAN single point with density of states, 2 runs (20 atoms, 432 k-points, 1,452-point k-mesh for the density of states, spin-polarised): 2.1 to 3.3 min each on 16 vCPUs."]}}